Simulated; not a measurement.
{"material": "amorphous SiO₂/largely crystalline HfO₂ with an oxide layer of 50% Lu and 50% Mg", "family": "dipole layers between amorphous silica and largely crystalline hafnia", "design": {"dopant": "Mg", "codopant": "Lu", "share": 50}, "added_cations_1e14_per_cm2": {"Lu": 3.63, "Mg": 3.63}, "method": "Learned potentials made this structure. NEP89 quenched the two films, and PET-MAD relaxed them, and then, with every mass set to 25 u, melted the middle of the stack at 5000 K, held it at 3200 K for 4.5 ps, cooled it to 1400 K in 9 ps and then to 100 K, and relaxed it. r²SCAN at 500 eV (PAW, Γ point, dipole correction) then relaxed it for up to 12 steps, towards 0.12 eV/Å. Atoms tagged 0 stayed where the potentials put them, and those tagged 2 moved as one body. The undoped stacks' and crystalline oxides' values were calculated beforehand in the DFT code, with the same PAW files. A threshold shift is the vacuum step of a blank, which is the same stack with a layer of HfO₂, less this stack's.", "check_against_measurements": "This method missed its check: for six elements, differences between mean shifts were 0.32 V off, where 0.25 was allowed and predicting no change gives 0.44. That supports a large change's direction, and not its size. The other quantities are unchecked. No measured shift was compared for Lu.", "limits": "There is no silicon channel, gate metal or fixed charge, and the layer was put at the interface by hand. The potentials have no explicit long-range electrostatics. PET-MAD's energies favour large dipoles more than r²SCAN's do, so it probably exaggerates differences between layers. The slab's free faces can set its gap. The melt's height is fixed by an assumed volume for each oxide, which the added thickness mostly repeats.", "note": "This is one small glass. Its step scatters from glass to glass by 0.6 to 1.2 V, depending on the layer, so only the mean of many is a prediction. A state's shares are as the DFT code divides it among the atoms, and another division would give other shares.", "zero_of_the_shifts": "The blank only adds HfO₂ to HfO₂, which should shift nothing, yet its vacuum step lies 0.26 ± 0.05 V from that of the stack with no layer, for an unknown cause. So the zero of these shifts is unsure by about that much, and those from the blank were mostly more negative than the measured ones.", "threshold_shift_of_all_cells_V": {"mean": -0.289, "standard_error": 0.077, "cells": 128, "mean_from_the_stack_with_no_layer": -0.025}, "r2SCAN": {"vacuum_step_hafnia_less_silica_eV": -0.732, "slab_gap_eV": 4.255, "highest_filled_state_shares": {"Si": 0.0, "O": 0.95, "Hf": 0.05, "Mg": 0.0, "Lu": 0.0}, "lowest_empty_state_shares": {"Si": 0.3, "O": 0.61, "Hf": 0.03, "Mg": 0.03, "Lu": 0.03}, "threshold_shift_V": -1.052, "largest_force_left_eV_per_angstrom": 0.463, "dopants": {"Lu": {"effective_coordination_number": 5.22, "oxygen_bond_angstrom": 2.2, "share_of_its_oxygens_on_Si": 0.47, "share_of_its_oxygens_on_Hf": 0.74}, "Mg": {"effective_coordination_number": 4.44, "oxygen_bond_angstrom": 2.045, "share_of_its_oxygens_on_Si": 0.53, "share_of_its_oxygens_on_Hf": 0.63}}, "Si_O_Si_bridges": 39, "oxygens_on_one_Si": 18, "O_O_bonds": 0}, "structure_from_the_learned_potentials": {"cell_angstrom": [10.5, 10.5, 29.0], "elements": "Si Si Si O O Si O Si O O O O O Si O Si O Si O O O Si O O Si O O O O O Si Si Si O Si Si O Si O O O O Si O Si O O O O O Si Si O O O Si Si O O O Si O O Si O O O O O O O O O O Hf O Hf Hf Hf O O Hf O O O O O O Hf Hf O Hf Hf O O Hf Hf O O Hf Hf Hf O O O Hf O Hf O Hf Hf O O O O O Hf O O Hf O O O O O O O O O O Hf O O O O O Hf O O Hf O O O Hf O O Mg O Mg Lu O O Lu O Mg Lu O Mg O O Lu O", "tags": "011111111000010101011101111100100011001111100111110000000001000010010111211122221121122112212122121221212111221211121122111121211211222121222221111111111111111111", "positions_angstrom": [[6.223, 4.49, 6.77], [6.911, 4.011, 9.863], [0.743, 3.237, 11.601], [4.723, 2.973, 12.681], [8.161, 5.04, 10.072], [2.272, 5.353, 10.111], [1.087, 5.028, 9.068], [8.224, 0.35, 14.518], [10.006, 7.103, 10.354], [4.187, 0.811, 6.119], [7.568, 8.087, 6.221], [6.368, 3.982, 8.298], [7.666, 4.291, 6.022], [6.532, 8.418, 15.146], [9.73, 7.758, 7.702], [5.379, 4.401, 12.681], [4.166, 2.169, 8.314], [3.922, 4.487, 17.69], [9.373, 4.705, 7.956], [10.322, 3.162, 12.951], [1.52, 1.799, 11.648], [1.491, 8.719, 13.409], [4.89, 8.663, 6.574], [1.964, 10.273, 13.555], [8.725, 6.296, 11.029], [7.552, 7.458, 10.855], [8.963, 5.752, 12.485], [6.962, 9.976, 10.83], [3.679, 10.112, 8.413], [10.27, 10.38, 7.43], [6.586, 0.886, 10.146], [9.988, 9.17, 8.444], [6.169, 7.696, 7.03], [6.127, 0.39, 8.595], [7.348, 8.692, 9.832], [4.343, 7.355, 13.08], [9.416, 6.224, 5.673], [9.2, 7.764, 6.167], [10.11, 3.286, 10.405], [1.799, 4.459, 11.434], [2.849, 7.749, 13.713], [0.93, 8.662, 11.881], [0.903, 7.968, 10.414], [8.571, 9.499, 9.121], [10.389, 3.931, 8.969], [4.683, 7.992, 11.674], [7.204, 2.386, 10.246], [6.535, 4.566, 13.816], [3.771, 5.219, 9.662], [8.771, 4.704, 15.342], [9.216, 4.729, 6.326], [3.746, 9.859, 6.793], [6.428, 7.874, 8.654], [5.076, 3.48, 6.164], [2.205, 9.547, 6.252], [0.645, 10.102, 6.096], [0.906, 2.618, 6.427], [0.977, 9.071, 9.064], [0.717, 1.18, 5.625], [5.964, 4.638, 11.076], [3.995, 2.358, 6.693], [5.842, 6.102, 6.732], [2.51, 2.918, 6.301], [4.596, 0.791, 9.076], [4.916, 1.016, 10.645], [0.59, 2.769, 8.047], [10.373, 3.712, 5.75], [2.147, 6.971, 10.408], [10.183, 8.895, 5.401], [5.291, 7.704, 14.355], [2.398, 2.333, 14.015], [4.396, 5.717, 12.809], [9.798, 4.811, 21.776], [4.518, 1.158, 19.987], [0.541, 1.354, 13.722], [9.877, 3.733, 17.899], [1.049, 0.676, 22.069], [6.298, 8.584, 23.166], [2.794, 3.338, 23.169], [6.298, 10.058, 21.777], [4.604, 3.536, 18.877], [9.831, 2.436, 19.545], [6.297, 2.086, 21.584], [1.098, 0.915, 19.95], [7.797, 8.622, 19.216], [4.546, 2.041, 23.542], [1.047, 2.046, 23.542], [1.165, 8.68, 19.717], [6.296, 2.215, 19.44], [9.797, 3.34, 23.169], [2.799, 10.061, 21.783], [9.712, 7.554, 19.408], [6.294, 3.336, 23.168], [3.087, 5.857, 18.087], [1.047, 7.294, 23.542], [9.8, 8.588, 23.17], [4.57, 10.101, 17.442], [2.798, 2.088, 21.583], [7.089, 9.683, 14.252], [4.547, 0.674, 22.068], [4.545, 5.922, 22.062], [8.152, 10.282, 18.11], [6.3, 7.334, 21.58], [4.566, 6.257, 20.035], [8.043, 2.041, 23.54], [1.048, 10.06, 18.342], [6.574, 6.062, 17.783], [2.779, 2.233, 19.479], [8.048, 7.291, 23.535], [1.046, 5.927, 22.066], [6.264, 7.231, 19.382], [1.043, 4.488, 23.595], [2.552, 3.53, 17.501], [2.7, 0.842, 17.973], [1.142, 5.904, 16.264], [4.546, 4.482, 23.59], [0.933, 5.026, 18.074], [0.985, 6.211, 19.753], [9.803, 2.09, 21.585], [2.798, 8.586, 23.168], [8.312, 0.371, 16.163], [5.998, 8.933, 16.598], [8.129, 1.978, 14.258], [4.107, 0.478, 15.795], [8.046, 4.484, 23.591], [8.095, 6.216, 19.985], [9.8, 10.061, 21.782], [9.875, 8.996, 17.857], [7.194, 3.543, 17.078], [6.296, 4.808, 21.776], [2.959, 7.475, 19.394], [9.848, 1.042, 18.091], [4.549, 7.289, 23.535], [2.796, 7.338, 21.582], [9.808, 7.34, 21.583], [9.633, 6.286, 17.843], [8.046, 5.923, 22.064], [2.534, 8.708, 17.447], [2.794, 4.81, 21.78], [8.047, 0.672, 22.069], [4.549, 9.731, 23.593], [8.046, 9.733, 23.594], [1.05, 9.736, 23.599], [6.685, 5.082, 15.926], [7.57, 7.178, 15.418], [6.228, 0.732, 18.034], [2.179, 7.488, 15.828], [9.591, 10.449, 13.745], [8.538, 4.067, 13.454], [9.709, 6.641, 15.6], [4.698, 4.61, 16.298], [8.028, 0.867, 19.891], [8.995, 2.585, 16.246], [4.652, 8.594, 19.044], [8.154, 4.88, 18.462], [2.643, 1.975, 15.99], [0.607, 8.114, 14.635], [4.937, 6.469, 10.498], [0.505, 1.715, 15.667], [7.971, 3.354, 19.683], [3.442, 1.389, 12.558], [1.149, 3.472, 19.662]]}, "structure_after_r2SCAN": {"cell_angstrom": [10.5, 10.5, 29.0], "elements": "Si Si Si O O Si O Si O O O O O Si O Si O Si O O O Si O O Si O O O O O Si Si Si O Si Si O Si O O O O Si O Si O O O O O Si Si O O O Si Si O O O Si O O Si O O O O O O O O O O Hf O Hf Hf Hf O O Hf O O O O O O Hf Hf O Hf Hf O O Hf Hf O O Hf Hf Hf O O O Hf O Hf O Hf Hf O O O O O Hf O O Hf O O O O O O O O O O Hf O O O O O Hf O O Hf O O O Hf O O Mg O Mg Lu O O Lu O Mg Lu O Mg O O Lu O", "tags": "011111111000010101011101111100100011001111100111110000000001000010010111211122221121122112212122121221212111221211121122111121211211222121222221111111111111111111", "positions_angstrom": [[6.223, 4.49, 6.77], [6.968, 4.014, 9.832], [0.979, 3.212, 11.48], [5.136, 2.985, 12.624], [8.252, 4.99, 10.217], [2.341, 5.359, 9.882], [1.05, 5.075, 8.967], [8.382, 0.595, 14.106], [10.094, 7.121, 10.281], [4.187, 0.811, 6.119], [7.568, 8.087, 6.221], [6.368, 3.982, 8.298], [7.666, 4.291, 6.022], [6.75, 8.595, 14.676], [9.73, 7.758, 7.702], [5.516, 4.502, 12.503], [4.166, 2.169, 8.314], [4.159, 5.024, 17.23], [9.373, 4.705, 7.956], [10.603, 3.257, 12.873], [1.644, 1.738, 11.5], [1.763, 8.82, 13.204], [4.89, 8.663, 6.574], [2.276, 10.343, 13.364], [8.861, 6.352, 11.03], [7.66, 7.464, 10.846], [9.267, 5.941, 12.51], [6.99, 9.997, 10.833], [3.679, 10.112, 8.413], [10.27, 10.38, 7.43], [6.613, 0.898, 10.128], [9.988, 9.17, 8.444], [6.169, 7.696, 7.03], [6.127, 0.39, 8.595], [7.363, 8.7, 9.859], [4.514, 7.344, 12.742], [9.416, 6.224, 5.673], [9.2, 7.764, 6.167], [10.206, 3.301, 10.414], [2.037, 4.405, 11.194], [3.085, 7.834, 13.439], [1.072, 8.724, 11.752], [0.998, 7.964, 10.338], [8.571, 9.499, 9.121], [10.389, 3.931, 8.969], [4.808, 7.884, 11.284], [7.25, 2.395, 10.212], [6.773, 4.828, 13.476], [3.766, 5.278, 9.227], [8.893, 4.807, 15.019], [9.216, 4.729, 6.326], [3.746, 9.859, 6.793], [6.428, 7.874, 8.654], [5.076, 3.48, 6.164], [2.205, 9.547, 6.252], [0.645, 10.102, 6.096], [0.906, 2.618, 6.427], [0.977, 9.071, 9.064], [0.717, 1.18, 5.625], [5.902, 4.724, 10.854], [3.995, 2.358, 6.693], [5.842, 6.102, 6.732], [2.51, 2.918, 6.301], [4.596, 0.791, 9.076], [4.958, 1.026, 10.638], [0.59, 2.769, 8.047], [10.373, 3.712, 5.75], [2.223, 6.947, 10.311], [10.183, 8.895, 5.401], [5.578, 7.823, 13.861], [2.655, 2.576, 13.638], [4.43, 5.704, 12.717], [10.04, 5.37, 21.267], [4.778, 1.766, 19.5], [0.877, 1.395, 13.481], [10.049, 4.173, 17.415], [1.29, 1.235, 21.56], [6.539, 9.143, 22.656], [3.035, 3.897, 22.659], [6.539, 10.617, 21.267], [4.85, 4.124, 18.434], [10.032, 2.932, 19.075], [6.539, 2.645, 21.074], [1.36, 1.443, 19.388], [7.995, 9.056, 18.718], [4.787, 2.6, 23.032], [1.289, 2.605, 23.032], [1.457, 9.242, 19.16], [6.55, 2.744, 18.847], [10.039, 3.899, 22.659], [3.04, 10.62, 21.273], [9.977, 8.044, 18.873], [6.536, 3.896, 22.658], [3.397, 6.495, 17.366], [1.289, 7.853, 23.032], [10.042, 9.148, 22.661], [4.784, 10.476, 16.849], [3.04, 2.647, 21.073], [7.289, 9.893, 13.812], [4.789, 1.233, 21.558], [4.787, 6.482, 21.552], [8.33, 10.719, 17.707], [6.542, 7.894, 21.07], [4.751, 6.764, 19.502], [8.285, 2.6, 23.03], [1.287, 10.613, 17.764], [6.752, 6.365, 17.328], [3.036, 2.749, 18.996], [8.29, 7.85, 23.026], [1.288, 6.486, 21.556], [6.482, 7.674, 18.877], [1.285, 5.047, 23.085], [2.776, 4.066, 17.176], [3.079, 1.318, 17.466], [1.311, 5.98, 15.71], [4.788, 5.041, 23.08], [1.094, 5.436, 17.628], [1.279, 6.75, 19.218], [10.045, 2.649, 21.075], [3.04, 9.146, 22.659], [8.49, 0.645, 15.735], [6.078, 9.18, 16.039], [8.21, 2.202, 13.845], [4.376, 0.956, 15.107], [8.287, 5.043, 23.081], [8.34, 6.724, 19.475], [10.042, 10.62, 21.272], [10.096, 9.519, 17.454], [7.332, 3.708, 16.815], [6.538, 5.367, 21.267], [3.19, 8.028, 18.863], [9.991, 1.529, 17.624], [4.79, 7.848, 23.025], [3.038, 7.897, 21.072], [10.05, 7.899, 21.073], [9.898, 6.749, 17.334], [8.288, 6.482, 21.554], [2.796, 9.186, 16.912], [3.036, 5.369, 21.27], [8.289, 1.232, 21.559], [4.791, 10.29, 23.084], [8.288, 10.292, 23.084], [1.291, 10.295, 23.089], [6.896, 5.264, 15.566], [7.822, 7.406, 14.997], [6.385, 1.082, 17.54], [2.458, 7.586, 15.596], [9.788, 10.681, 13.421], [8.721, 4.083, 13.136], [9.924, 6.716, 14.884], [4.874, 4.842, 15.8], [8.214, 1.384, 19.398], [9.251, 2.812, 15.866], [4.911, 9.1, 18.522], [8.412, 5.35, 18.039], [2.971, 2.554, 15.614], [0.862, 8.314, 14.432], [4.999, 6.491, 9.99], [0.892, 1.881, 15.449], [8.222, 3.875, 19.293], [3.985, 1.307, 12.84], [1.33, 3.988, 19.215]]}, "run_times": ["melt and quench of 2 cells with the learned potential PET-MAD, 64 runs (162 atoms): 2,270 to 4,951 s each on 4 vCPUs (AMD EPYC, Intel Xeon).", "r²SCAN relaxation, 128 runs (162 atoms): 87 to 965 s each on 16 vCPUs (AMD EPYC, Intel Xeon).", "HSE06 single point, 4 runs (162 atoms): 624 to 1,263 s each on 16 vCPUs (AMD EPYC, Intel Xeon)."]}